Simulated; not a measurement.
{"compound": "Ru(C5Me5)2", "formula": "C20H30Ru", "g_per_mol": 371.5, "ligands_with_charges_guessed_from_their_bond_lengths": {"C5Me5": "Cc1c(C)c(C)[c-](C)c1C, bound by 5 C in the start"}, "crystal": "This packing is hypothetical. The start is the measured structure of Fe(C5Me5)2 (at 90 K, Sanjuan-Szklarz et al., 2016, doi:10.1107/S2052252515020941; COD 1556821), with its Fe replaced by Ru. A real crystal of the compound, if there is one, may pack or join in another way, which would probably make it less volatile. As it's used here, it's in Cmce and is made of molecules, with 2 C20H30Ru in a primitive cell.", "method": "Plane-wave PAW DFT in VASP 6.6.1, at 520 eV, without spin–orbit coupling. rev-vdW-DF2 relaxed the crystal, with its cell and in its starting symmetry unless a mode at Γ proved clearly unstable, and the free molecule. r²SCAN-D4, r²SCAN+rVV10 and, in all but the dearest crystals, PBE0-D4 are single points on those structures. The compound is taken to stay this crystal and to evaporate whole: melting, other crystal forms, the loss of a ligand and decomposition weren't calculated, so a value doesn't show that it can be sublimed. Each molecule is in a cube that keeps it over 9 Å from its images, with a dipole correction. The crystal's k-mesh is 2×2×2 for its energies, in a primitive cell of 9.5×9.5×10.2 Å, and repeats over at least 10.5 Å for its relaxation. PBE0's exact exchange is cut off at 7 Å in both phases. No larger or smaller molecule was tried in the vapour. Every method shares rev-vdW-DF2's harmonic vibrations. The crystal has no thermal expansion or disorder, which overstates the entropy of sublimation and the pressure. The gas is ideal, with one conformer and any mirror image. Above its melting point the real pressure is the liquid's, which is lower. The vibrations come from finite differences, of 0.015 Å in the gas and 0.015 Å in the crystal, in a cell of 204 atoms at one k-point, with Phonopy and no dipole–dipole correction. Imaginary modes count as real, and none as under 8 cm⁻¹. By our own approximation, each group that can turn has a weak further spring, so that its entropy tends to a free rotor's and doesn't grow without limit.", "known_errors": ["In a check against measurements, rev-vdW-DF2 met our marks for enthalpies and temperatures, but missed our mark for changes between like compounds. They're mostly halides, carbonyls, cyclopentadienyls and β-diketonates, with no amide or alkoxide. Some vibrations, single points and gases' shapes were redone after its first scores.", "On 69 measured crystals the enthalpy's mean error was 13% in rev-vdW-DF2, 13% in r²SCAN-D4, 19% in r²SCAN+rVV10 and 11% in PBE0-D4, with biases of +8%, +3%, +17% and +3%. Part of that is the measurements', as two of one compound differ by 13% on average, in the 39 that have several. In rev-vdW-DF2 the change between 92 like pairs was off by 14 kJ/mol (81% of its mean size), with the right sign in 40 of the 53 changes of 10 kJ/mol or more.", "On 29, the kelvins at which a measured pressure is reached were off by 8%, 12%, 8% and 12%, in that order of methods, and the pressures by a mean 1.0, 1.6, 1.0 and 1.7 powers of ten. For the 16 metal-organics, hypothetical packings included, log10 of the calculated pressure over the measured one averaged +1.2, +1.9, +0.1 and +2.4, and 9 M(acac)3's entropies of sublimation were 12 to 20% too high, which r²SCAN+rVV10's high enthalpies offset.", "Hypothetical packings were off by 24% in 25 enthalpies and 15% in 6 temperatures, in rev-vdW-DF2. The worst temperature, ZrBr4's, was off by -44%.", "A second DFT program, our DFT code, repeated 44 early crystals' static energies on the same structures. It differed by a mean 1.5% in r²SCAN+rVV10, but was always lower in rev-vdW-DF2: by 4 to 7% for compounds with carbon, and by up to 18% for halides.", "In small crystals, 680 eV (six tested) or finer grids (five) moved the static energies by 0.6% at most. Another 3 Å on the least vacuum and the mesh's least repeat (eleven) moved them by up to 0.3%, or 2% in SbI3. A larger cell for the vibrations moved six crystals' entropies by up to 1.6%, and their lowest optical modes by up to 7%, but in 39 whose first cell had forces of over 0.04 eV/Å it moved the entropy by up to 6%, and in 17 of those a low mode by 10 to 58%. ", "For a random 30 early molecules of over 35 atoms, a longer search of the gas's shapes, from another seed, gained at most 0.6 kJ/mol (0.3% of the static energy). "], "spin": {"net_unpaired_electrons": "0", "about": "No other spin of the crystal's own molecule was calculated."}, "sublimation": [{"change": "Ru(C5Me5)2, crystal → Ru(C5Me5)2, gas", "static_energy_kJ_per_mol": {"rev-vdW-DF2": 109.3, "r²SCAN-D4": 95.1, "r²SCAN+rVV10": 113.5, "PBE0-D4": 89.9, "range": "23.6 kJ/mol, 23% of their mean size"}, "enthalpy_at_298_K_kJ_per_mol": {"rev-vdW-DF2": 104.6, "r²SCAN-D4": 90.3, "r²SCAN+rVV10": 108.8, "PBE0-D4": 85.2, "range": "23.6 kJ/mol, 24% of their mean size"}, "entropy_at_298_K_and_1_bar_J_per_mol_K": 211, "zero_point_change_kJ_per_mol": -3.8}], "vapour_pressure_over_the_crystal": {"°C": [25, 75, 125, 175], "log10_Pa": {"r²SCAN-D4": [0.2, 2.5, 4.1, 5.4], "r²SCAN+rVV10": [-3.0, 1.7, 3.3], "PBE0-D4": [1.1, 3.2, 4.8, 6.0]}, "K_at_which_it_is_133_Pa_(1_Torr)": {"rev-vdW-DF2": 394, "r²SCAN-D4": 339, "r²SCAN+rVV10": 410, "PBE0-D4": 320, "range": "90 K, 25% of their mean size"}}, "parts_of_the_first_static_energy_kJ_per_mol": {"parting_the_rigid_molecules_in_rev-vdW-DF2": 114.9, "their_relaxing_in_the_gas_in_rev-vdW-DF2": -5.5, "the_D4_term_of_r²SCAN-D4": 69.8, "the_D4_term_of_PBE0-D4": 110.4}, "in_rev-vdW-DF2": {"mean_bonds_Å": {"relaxed_crystal": {"Ru–C": 2.181}, "gas": {"Ru–C": 2.184}}, "crystal": {"density_g_per_cm3": 1.398, "short_contacts_between_molecules_Å": {"C···C": 3.42, "C···H": 2.85, "H···H": 2.37}, "lowest_optical_modes_at_Γ_cm-1": "21 27 48 49 56 56 59 60 60 72 76 95", "space_group": "Cmce", "hall_symbol": "-C 2ac 2", "cell_Å_and_degrees": [15.078, 11.521, 10.164, 90.0, 90.0, 90.0], "fractional_sites": "Ru 0.5000 0.0000 0.0000; C 0.3935 0.0381 0.2790; C 0.3283 0.8391 0.0821; C 0.0000 0.2205 0.9535; C 0.4521 0.9615 0.1977; C 0.9225 0.3718 0.1086; C 0.0000 0.3166 0.0527; H 0.3294 0.0532 0.2296; H 0.3791 0.9990 0.3763; H 0.9244 0.6233 0.2964; H 0.2836 0.9145 0.0891; H 0.8209 0.3020 0.9829; H 0.8042 0.2733 0.1530; H 0.0000 0.1337 0.9998; H 0.9413 0.2250 0.8891"}, "gas": {"Ru(C5Me5)2": {"search": "The learned potential OrbMol-v2 relaxed 24 shaken starts, with any groups turned, and no other isomer tried. DFT relaxed the shape that it has in the crystal's start, and the potential's lowest. They ended within 0.3 kJ/mol. One ring was then turned halfway to its next atom and it was relaxed again, which lowered it by 2.7 kJ/mol.", "ligand_atoms_at_bonding_distance": "Ru has 10 C", "dipole_D": 0.0, "symmetry_within_0.3_Å": {"symmetry_number": 10}, "lowest_modes_cm-1": "13 87 87 141 141 142 142 143 143 144 145 145", "structure_Å": "Ru 0.000 0.000 0.000; C 2.025 -1.821 -1.884; C -1.063 -2.639 -1.693; C 2.193 1.370 -2.069; C -2.804 0.045 -1.760; C -0.792 2.523 -1.992; C 2.369 1.578 1.690; C 2.201 -1.612 1.876; C -0.615 2.732 1.767; C -0.887 -2.431 2.066; C -2.627 0.254 1.999; C 0.869 -0.874 -1.803; C -0.525 -1.244 -1.717; C 0.944 0.565 -1.887; C -1.310 -0.032 -1.747; C -0.402 1.085 -1.852; C 1.114 0.765 1.716; C 1.038 -0.674 1.800; C -0.233 1.286 1.750; C -0.355 -1.044 1.886; C -1.141 0.168 1.855; H 1.823 -2.751 -1.332; H 2.245 -2.098 -2.931; H 2.939 -1.377 -1.460; H -2.022 -2.692 -1.154; H -1.237 -3.021 -2.716; H -0.367 -3.332 -1.196; H 2.093 2.374 -1.629; H 2.434 1.500 -3.139; H 3.058 0.885 -1.592; H -3.200 0.006 -2.792; H -3.256 -0.788 -1.202; H -3.163 0.981 -1.305; H -0.023 3.191 -1.575; H -1.736 2.738 -1.469; H -0.931 2.800 -3.054; H 2.709 1.825 2.713; H 3.189 1.039 1.191; H 2.223 2.528 1.154; H 1.954 -2.597 1.451; H 2.520 -1.773 2.922; H 3.070 -1.223 1.322; H 0.107 3.346 1.208; H -1.605 2.892 1.314; H -0.655 3.125 2.799; H -0.236 -3.177 1.586; H -0.962 -2.696 3.137; H -1.891 -2.538 1.629; H -3.032 1.135 1.478; H -2.925 0.332 3.061; H -3.125 -0.634 1.581"}}}, "doubts": ["Some of these results are doubtful; see the notes after them."], "notes_on_the_results": {"doubts": ["Free Ru(C5Me5)2 has 1 mode under 15 cm⁻¹ in size. Unless it's only a group's turning, such a mode swings too far in the harmonic model, and each may overstate the pressure two to four times."]}, "run_times": ["r²SCAN single point on a molecule, to choose its spin, in VASP (51 atoms): 58 s on 16 vCPUs (AMD EPYC).", "rev-vdW-DF2 relaxation of a crystal and its cell in VASP (102 atoms): 333 s on 16 vCPUs (AMD EPYC).", "rev-vdW-DF2 force constants of a crystal by finite differences in VASP, 2 runs (204 atoms): 2,178 to 2,448 s each on 32 vCPUs (AMD EPYC).", "phonons and free energies from the force constants, in Phonopy (102 atoms): 3 s on 4 vCPUs (Intel Xeon).", "single points on a crystal, up to r²SCAN+rVV10, in VASP (102 atoms): 255 s on 16 vCPUs (AMD EPYC).", "single points on a crystal, up to PBE0, in VASP (102 atoms): 1,157 s on 16 vCPUs (AMD EPYC).", "rev-vdW-DF2 single point on a molecule in its crystal's shape, in VASP (51 atoms): 90 s on 16 vCPUs (AMD EPYC).", "a search of a molecule's shapes, with the learned potential OrbMol-v2 (51 atoms): 112 s on 8 vCPUs (Intel Xeon).", "rev-vdW-DF2 relaxation of a molecule in VASP, 3 runs (51 atoms): 310 to 493 s each on 16 vCPUs (AMD EPYC).", "rev-vdW-DF2 force constants of a molecule by finite differences in VASP (51 atoms): 1,405 s on 16 vCPUs (AMD EPYC).", "single points on a molecule, up to r²SCAN+rVV10, in VASP (51 atoms): 460 s on 16 vCPUs (AMD EPYC).", "single points on a molecule, up to PBE0, in VASP (51 atoms): 265 s on 16 vCPUs (AMD EPYC)."]}